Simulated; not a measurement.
{"formula": "ZrRuAs", "space_group": "Pnma", "property": "relaxed structure and formation energy", "method": {"name": "r²SCAN", "program": "dft", "known_error": "On compounds other than oxides and halides in our tests, it missed measured formation enthalpies by 0.06 eV per atom and volumes by 1.6% on average. Its competing phases and elements may have used any of our builds. Put on one zero, their energies agreed within 0.13 meV per atom in nine of ten, but about one magnetic run in fifty ended in another state."}, "notes": ["A learned potential took the relaxation's first steps, and DFT finished it. No distortion of lower symmetry was looked for, except any that an order of spins or orbitals brings, so the crystal may be unstable against one.", "The hull is built from a list of measured and predicted phases of these elements, in the same method. Most of those were relaxed by a learned potential and then loosely by DFT, which in a few left the potential's cell as it was.", "In our tests the cohesive energies of 22 transition metals missed by 0.4 eV per atom on average, and a compound carries its elements' errors in proportion.", "The states at the Fermi level are averaged over about 0.1 eV."], "values": {"formation_energy_eV_per_atom": -0.951, "energy_above_hull_meV_per_atom": 0, "cohesive_energy_eV_per_atom": 5.9, "band_gap_eV": 0.0, "states_at_fermi_level_per_eV_per_atom": 0.62, "unenhanced_sommerfeld_coefficient_mJ_per_K2_per_mol_of_atoms": 1.47, "density_g_per_cm3": 8.98, "volume_Å3_per_atom": 16.48, "magnetic_order": "none", "dimensions_of_bonding": 3, "is_polar": false, "nearest_neighbours_Å": {"Ru–As": 2.48, "Zr–As": 2.82}, "neighbours": {"Zr": "5 As (3 at 2.82 and 2 at 2.83 Å), 6 Ru at 2.92 to 3.10 Å and 4 Zr (2 at 3.42 and 2 at 3.45 Å) [1 more As at 3.64 Å]", "Ru": "4 As (2 at 2.48, 1 at 2.52 and 1 at 2.53 Å), 6 Zr at 2.92 to 3.10 Å and 2 Ru at 2.96 Å [RuAs₄ tetrahedron, angles 98 to 117°]", "As": "4 Ru (2 at 2.48, 1 at 2.52 and 1 at 2.53 Å) and 5 Zr (3 at 2.82 and 2 at 2.83 Å)"}, "lowest_mixture_of_other_formulas": [{"formula": "Zr4Ru7As6", "space_group": "Im-3m", "share_of_atoms": 0.63, "formation_energy_eV_per_atom": -0.776, "structure_is_from": "Alexandria"}, {"formula": "ZrAs", "space_group": "P6_3/mmc", "share_of_atoms": 0.222, "formation_energy_eV_per_atom": -1.332, "structure_is_from": "the Materials Project"}, {"formula": "ZrRu", "space_group": "Pm-3m", "share_of_atoms": 0.148, "formation_energy_eV_per_atom": -0.72, "structure_is_from": "the Materials Project"}], "energy_above_that_mixture_meV_per_atom": -60}, "measured": ["Measured on ZrRuAs (Fe2P type, P-62m): band gap 0 eV (a metal, no gap)."], "structure": {"cell": {"a": 6.567, "b": 4.023, "c": 7.484}, "sites": [["Zr", "4c", 0.0217, 0.25, 0.1862], ["Ru", "4c", 0.1501, 0.25, 0.5602], ["As", "4c", 0.2706, 0.25, 0.8797]], "relaxed_in": "r²SCAN", "before_relaxation": {"source": "a calculated one from the Open Quantum Materials Database", "space_group": "Pnma", "cell": {"a": 6.588, "b": 4.047, "c": 7.547}, "sites": [["Zr", "4c", 0.0227, 0.25, 0.1848], ["Ru", "4c", 0.1507, 0.25, 0.5593], ["As", "4c", 0.2705, 0.25, 0.8785]]}}, "notes_on_the_results": {"notes": ["Through its 5 As, Zr shares edges with 6 Zr and 6 Ru, and corners with 8 Zr (Zr–As–Zr 134 to 138°) and 8 Ru. Through its 4 As, Ru shares edges with 6 Zr and 2 Ru, and corners with 8 Zr and 8 Ru (Ru–As–Ru 109 to 126°).", "The formation energy is relative to ω-Zr (lower in r²SCAN than its usual form), hcp Ru and black As (not its usual form).", "Another structure of this formula, one from the Materials Project in space group P-62m, lies 7 meV per atom above the crystal.", "The relaxed crystal is itself among the listed phases, one built by analogy with a form of ZrRuP.", "No lower state came from starting with parallel or opposed spins."]}, "run_times": {"relaxation_and_ground_state": ["The learned potential PET-MAD, first guess at the structure, which DFT may not use (12 atoms): 18 s on 4 vCPUs (AMD EPYC).", "r²SCAN single point, 9 runs (12 atoms): from 13 s (168 k-points, light settings) to 36 s (168 k-points, spin-polarised, light settings) on 4 vCPUs (Intel Xeon), summing to 3.8 min.", "r²SCAN single point, 3 runs (spin-polarised, light settings): from 10 s (12 atoms, 168 k-points) to 29 s (24 atoms, 96 k-points) on 16 vCPUs, summing to 61 s.", "r²SCAN relaxation (12 atoms, 224 k-points, 6 steps): 26 s on 16 vCPUs (Intel Xeon).", "r²SCAN single point with band energies (12 atoms, 224 k-points, bands at 204 k-points): 9 s on 16 vCPUs (AMD EPYC).", "Together these used 42 vCPU-minutes."]}}